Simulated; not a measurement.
{"formula": "La2CuSb4", "space_group": "P-4m2", "property": "plasma frequency and Fermi velocity", "method": {"name": "r²SCAN+rVV10", "program": "The DFT code and BoltzTraP2 26.3.1", "known_error": "In our tests on 28 metals, its plasma frequencies missed the measured ones by 13% in the median and were mostly too high, most of all in the magnets Fe and FeSn, at 1.7 and 2.6 times the measured."}, "notes": ["BoltzTraP2 interpolated the bands from 12555 irreducible k-points. The sums over the Fermi surface are at 300 K, without spin–orbit coupling. The plasma frequency is Drude's, unscreened. All electrons are taken to have one mean free path λ, which isn't calculated. Correlations that make electrons heavier are left out."], "structure": {"cell": {"a": 4.412, "c": 9.921}, "sites": [["La", "2g", 0, 0.5, 0.2364], ["Cu", "1a", 0, 0, 0], ["Sb", "1c", 0.5, 0.5, 0.5], ["Sb", "1d", 0, 0, 0.5], ["Sb", "2g", 0, 0.5, 0.8686]], "relaxed_in": "r²SCAN+rVV10", "starting_structure": "a calculated one from the Alexandria database"}, "values": {"plasma_frequency_eV": 4.62, "rms_fermi_velocity_1e5_m_per_s": 7.96, "resistivity_times_mean_free_path_1e-16_ohm_m2": 20.0, "lowest_plasma_frequency_eV": 1.36, "highest_plasma_frequency_eV": 5.57, "resistivity_times_mean_free_path_along_best_axis_1e-16_ohm_m2": 13.9, "resistivity_times_mean_free_path_along_worst_axis_1e-16_ohm_m2": 173}, "ground_state": {"method": "r²SCAN+rVV10", "program": "dft", "energy_above_hull_meV_per_atom": 6, "magnetic_order": "none"}, "notes_on_the_results": {"notes": ["The plasma frequency is 5.57 eV in the ab plane and 1.36 along c, with a root mean square of 4.62. On their own k-mesh, these sums have 0.36 states per eV and atom at the Fermi level.", "The resistivity times λ is 13.9 × 10⁻¹⁶ Ω m² in the ab plane and 173 along c, with a harmonic mean of 20.0."]}, "run_times": {"this_property": ["r²SCAN+rVV10 single point with band energies (7 atoms, 256 k-points, bands at 50 k-points): 24 s on 4 vCPUs (AMD EPYC).", "r²SCAN+rVV10 single point with band energies, 19 runs (7 atoms, 256 k-points): from 14 s (bands at 126 k-points) to 94 s (bands at 2,093 k-points) on 16 vCPUs (AMD EPYC), summing to 15 min.", "BoltzTraP2, band interpolation and Boltzmann transport, 5 runs (7 atoms, 5 bands): from 4 s (50 irreducible k-points) to 23 s (1,680 irreducible k-points) on 4 vCPUs (Intel Xeon), summing to 44 s.", "BoltzTraP2, band interpolation and Boltzmann transport, 2 runs (7 atoms, 5 bands): 2.0 min (4,609 irreducible k-points) and 13 min (12,555 irreducible k-points) on 32 vCPUs.", "Together these used 12 vCPU-hours."]}}